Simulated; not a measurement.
{"step": "AlH(CH3)2* → Al(CH3)2* + H*", "covered_by": "CH2CHCH2*, 3 in the cell, or 3.3 a nm²", "face": "CoAl(110)", "about": "Part of a network of reactions for the thermal atomic layer deposition of CoAl on itself. The slab was cut from the crystal at rev-vdW-DF2's lattice (a = 2.839 Å), and is 6.2 Å thick, with its lowest 50% of atoms held and Al and Co outermost. It's the face that NiAl and RhAl have lowest in rev-vdW-DF2, and its surface energy is 5% above that of CoAl's own lowest, (210), at the middle of the film's range of chemical potentials. In rev-vdW-DF2's tests of this slab with Cl, CO and an adatom, a finer k-mesh than the energies' moved an energy of adsorption by up to 0.02 eV (0.8%), a wider cell (where the site was the same) by 0.006 eV (0.3%), and more held layers by 0.04 eV (1.9%), where the percentages are of those energies' mean size. The clean slab has no moment in rev-vdW-DF2, but r²SCAN+rVV10 has a magnetic state that is 41 meV an atom lower, which isn't used.", "method": "Plane-wave PAW DFT in our DFT code. rev-vdW-DF2 made the structures and vibrations, from starts that learned potentials proposed, and r²SCAN+rVV10, optB88-vdW and RPBE are single points on those structures. optB88-vdW is close kin to rev-vdW-DF2, so their agreement shows little. RPBE has no dispersion, so it binds large fragments too weakly, to the slab and to each other. A star marks what is adsorbed. Energies are electronic, with no zero-point energy unless they say so. PET-MAD ran with D3 dispersion. The slab is Al32Co32, with its lowest 32 atoms held, in a cell of 0.91 nm² by 22.5 Å, with a dipole correction. Its k-mesh is 2×2 shifted for structures and 3×3 shifted for energies, which are extrapolated from a Gaussian smearing of 0.2 eV. Each energy had a search for lower electronic states. rev-vdW-DF2's also tested for a magnet, and the other methods have spin only where it found one. In a bond or a structure the slab's atoms are marked (s) and the layer's (l), and z is from the slab's highest atom under the layer alone. Atoms count as bonded within 1.22 times the sum of their covalent radii plus 0.1 Å, and hollows of different stacking aren't told apart. Wavenumbers are with the slab held still, so by the reduced mass the stretch of a bond to one of its atoms is too low, by up to about half where that atom is much the lighter. The layer is held still too, so the stretch of a heavy atom's bond to one of its light atoms can be several times too low. The layer's copies are spectators, and whatever the equation names is added to them. Every structure has that same count, which stay whole on the slab but are arranged anew, and its energy is taken against the layer alone, as its own search arranged it, which needn't be the lowest way. What is added can squeeze the spectators into the rest of a small cell, which can cost more than on a wide face at this coverage. Only a metal atom that is added, bare or in a complex, may bond to spectators, and not if one of its ligands is their like. Any other bond to one counts as another species, and so as another step. Whether such a layer would form, or last at a process's temperature, isn't tested here. Each reactant and product is at its lowest found, in a cell of its own with the whole layer. But AlH(CH3)2* was sought by landing the free molecule, so a lower form may lie behind a barrier. A path may pass through such a form, and the values still count from the given one.", "the_layer_alone_in_rev-vdW-DF2": {"copies_by_their_bonds": {"C to 1 Co (×3)": 2, "C to 1 Al and 1 Co; C to 1 Co (×2)": 1}}, "search": "The learned potential PET-MAD began 18 scans and 40 guesses with the bonds half made, tried tops in 64 further arrangements of the spectators, and refined the lowest. DFT tried 3 of its lowest paths, and a lower one may exist. Moves between sites, of the spectators too, are taken to be faster than the step.", "known_errors": ["Against 15 barriers of small molecules on Ru, Rh, Ir and NiAl, derived from measurements (three are those of functionals that match molecular beams, one of them RPBE), the mean absolute error was 0.41 eV (46% of the mean size) in rev-vdW-DF2, 0.50 (55%) in r²SCAN+rVV10, 0.35 (39%) in optB88-vdW and 0.16 (18%) in RPBE. On average rev-vdW-DF2 put the 7 from the gas 0.56 eV (77%) too low, the 5 splittings on the surface 0.29 eV (31%) too low and the 3 recombinations 0.28 eV (22%) too high. In rev-vdW-DF2, 29 differences between them of over 0.2 eV (0.87 on average) were 58% off, and 86% had the right sign. So rev-vdW-DF2 missed our pass mark (0.2 eV and 25%, with differences under 50% off and 85% right in sign). RPBE met it. Trends between faces are barely tested. No measured case had a halogen, a precursor or a large ligand, or was on Mo or a silicide.", "In all 26 whole reactions that were checked against tabulated enthalpies (of metal halides, carbonyls and RuO₄), all four methods put the way from the gaseous precursor to the film too far uphill, by a mean 1.6 to 1.9 eV a molecule (47% to 57% of the mean size). Their spread doesn't show this error, and how it's shared among the steps is unknown.", "That check is of clean faces. Among spectators only two values were checked, water's binding among O on Ru and CO's barrier to burning among O on Rh (with 0.44 of a layer, against the measured 0.5), and the mean absolute error was 0.18 eV (20% of the mean size) in rev-vdW-DF2, 0.33 (37%) in r²SCAN+rVV10, 0.18 (21%) in optB88-vdW and 0.27 (30%) in RPBE. These are too few for a pass.", "A lower arrangement may exist. A fragment that is no step's reactant has seldom had such a start.", "Of 161 random states and tops on covered faces, a search twice as long from another seed found one lower by over 0.1 eV for 29 (18%), by 1.12 eV at most, and only a higher one for 25. It found one for 1 of the 2 that had none.", "In 14 random cases with no spin in the narrower cells, VASP's r²SCAN+rVV10 gave the saddles' heights over their two ends within 0.008 eV of this program's on average (1.0% of their mean size), and 0.04 eV at worst."], "outcome": "The top is a saddle that was converged on DFT's forces, with a negative curvature along its mode. DFT relaxations from its two sides gave the structures before and after it. Those could stop at 0.05 eV/Å, so either may be a shelf and no true minimum.", "top_above_the_reactants_eV": {"covered": {"rev-vdW-DF2": 0.18, "r²SCAN+rVV10": 0.26, "optB88-vdW": 0.19, "RPBE": 0.18, "range": "0.08 eV, 40% of their mean size (0.08 eV without RPBE)"}, "clean": {"rev-vdW-DF2": 0.03, "r²SCAN+rVV10": 0.04, "optB88-vdW": 0.04, "RPBE": 0.02}}, "top_above_the_free_molecule_eV": {"covered": {"rev-vdW-DF2": -2.21, "r²SCAN+rVV10": -2.56, "optB88-vdW": -2.14, "RPBE": -0.98, "range": "1.58 eV, 80% of their mean size (0.42 eV without RPBE)", "signs": "agree"}, "clean": {"rev-vdW-DF2": -2.53, "r²SCAN+rVV10": -2.82, "optB88-vdW": -2.44, "RPBE": -1.8}}, "top_above_the_products_eV": {"covered": {"rev-vdW-DF2": 0.43, "r²SCAN+rVV10": 0.46, "optB88-vdW": 0.43, "RPBE": 0.56, "range": "0.13 eV, 28% of their mean size (0.03 eV without RPBE)"}, "clean": {"rev-vdW-DF2": 0.06, "r²SCAN+rVV10": 0.03, "optB88-vdW": 0.06, "RPBE": 0.06}}, "reaction_energy_eV": {"covered": {"rev-vdW-DF2": -0.24, "r²SCAN+rVV10": -0.2, "optB88-vdW": -0.24, "RPBE": -0.39, "range": "0.19 eV, 71% of their mean size (0.04 eV without RPBE)", "signs": "agree"}, "clean": {"rev-vdW-DF2": -0.03, "r²SCAN+rVV10": 0.01, "optB88-vdW": -0.01, "RPBE": -0.04}}, "rise_of_the_top_from_the_clean_face_eV": {"rev-vdW-DF2": 0.32, "r²SCAN+rVV10": 0.26, "optB88-vdW": 0.3, "RPBE": 0.81, "range": "0.55 eV, 130% of their mean size (0.06 eV without RPBE)", "signs": "agree"}, "entrance": "PET-MAD pressed the molecule through the layer onto the slab and lifted it off in several ways, and DFT relaxed only the highest point of the lowest one or two, with the height of its centre held and springs that keep its bonds from stretching far, which can raise it. A point whose layer then moved by over 0.8 Å is passed over, so the easiest way in may be lower. It lay 4.9 Å from the slab, and at -0.32 eV against the free molecule in rev-vdW-DF2. So no clear barrier over the gas was seen, but the potential may hide one further in. The layer moved by up to 0.6 Å in that relaxation, so a point further in may lie higher.", "rates": {"about": "By transition-state theory, at kT/h over the highest in free energy of the top and the two sides, with no tunnelling, diffusion or count of equivalent paths. Where two fragments meet, a constant is per site, and is to be multiplied by both coverages. The adsorbate's atoms vibrate harmonically on a rigid slab, with imaginary modes and those under 50 cm⁻¹ raised to that, which understates the entropy of what is loosely bound. They leave out the layer's own vibrations and the entropy of its arrangements.", "°C": [200, 300, 400], "forward": {"rev-vdW-DF2_zero_point_change_to_the_top_eV": -0.05, "rev-vdW-DF2_prefactor_over_the_top_at_300_°C_per_s": "7.0e+12", "log10_rate_constant_per_s": {"rev-vdW-DF2": [11.3, 11.6, 11.9], "r²SCAN+rVV10": [10.5, 10.9, 11.2], "optB88-vdW": [11.2, 11.5, 11.8], "RPBE": [11.4, 11.7, 11.9], "range": [0.9, 0.8, 0.7], "range_without_RPBE": [0.8, 0.7, 0.7]}}, "backward": {"rev-vdW-DF2_zero_point_change_to_the_top_eV": -0.01, "rev-vdW-DF2_prefactor_over_the_top_at_300_°C_per_s": "3.9e+12", "log10_rate_constant_per_s": {"rev-vdW-DF2": [8.1, 9.0, 9.5], "r²SCAN+rVV10": [7.8, 8.7, 9.3], "optB88-vdW": [8.1, 8.9, 9.5], "RPBE": [6.7, 7.8, 8.5], "range": [1.4, 1.2, 1.0], "range_without_RPBE": [0.3, 0.3, 0.2]}}, "from_the_gas": {"about": "Of an ideal gas that is trapped at every collision, and then either leaves or takes this step, on 15 sites a nm². It assumes a free way to where the path begins, which may be a ready hole in the layer, so the real chance may be orders of magnitude lower.", "collisions_per_site_and_s_at_10_Pa": [11000.0, 9600.0, 8900.0], "log10_chance_per_collision_if_the_way_in_is_free": {"rev-vdW-DF2": [0.0, 0.0, 0.0], "r²SCAN+rVV10": [0.0, 0.0, 0.0], "optB88-vdW": [0.0, 0.0, 0.0], "RPBE": [0.0, 0.0, 0.0], "range": [0.0, 0.0, 0.0], "range_without_RPBE": [0.0, 0.0, 0.0]}}}, "in_rev-vdW-DF2": {"apart": {"AlH(CH3)2*": "Al to 2 Al and 2 Co; H to 1 Co", "Al(CH3)2*": "Al to 2 Al and 1 Co", "H*": "H to 1 Al and 2 Co"}, "along_the_path": {"before": {"eV_against_the_top_on_the_structures_mesh": -0.15, "parting_Al1–H10_Å": 1.92, "bonded": "Al to 2 Al and 2 Co; H to 1 Co"}, "top": {"eV_against_the_top_on_the_structures_mesh": 0.0, "parting_Al1–H10_Å": 2.64, "bonded": "Al to 2 Al and 2 Co; H to 1 Al and 1 Co"}, "after": {"eV_against_the_top_on_the_structures_mesh": -0.05, "parting_Al1–H10_Å": 3.04, "bonded": "Al to 2 Al and 2 Co; H to 1 Al and 2 Co"}}, "at_the_top": {"bonds_to_the_slab_Å": {"Al1–Co(s)": [2.53, 2.54], "Al1–Al(s)": [2.88, 2.92], "H10–Co(s)": [1.55], "H10–Al(s)": [1.99]}, "own_bonds_Å": {"Al1–C2": 2.0, "Al1–C6": 2.0}, "bader_charge_e": 0.04, "bader_charges_e": {"Al1": 1.91, "C2": -0.68, "C6": -0.68}, "work_function_eV": {"the_layer_alone": 4.0, "with_it": 4.31}, "wavenumbers_cm-1": "418i 93 98 128 139 146 172 244 251 299 495 524 546 562 591 593 691 1147 1161 1387 1399 1402 1421 1699 2897 2903 2952 2959 3070 3073", "to_the_nearest_spectators_Å": ["H4–H(l) 1.91", "H7–H(l) 1.95", "Al1–H(l) 3.12"], "structure_Å": "Al1 0.00 0.00 1.97; C2 1.24 -0.83 3.31; H3 0.65 -1.56 3.89; H4 2.17 -1.33 3.01; H5 1.51 -0.03 4.02; C6 -1.20 0.92 3.28; H7 -2.02 1.58 2.96; H8 -0.54 1.52 3.95; H9 -1.64 0.14 3.92; H10 -1.05 -2.22 0.99; Al(s) -1.66 1.16 -0.08; Al(s) 1.68 -1.20 -0.10; Co(s) 0.78 1.06 -0.20; Co(s) -0.80 -1.17 -0.12; Al(s) 0.00 -3.44 -0.18; H(l) 3.83 -2.05 2.41; H(l) -3.26 2.97 2.43; H(l) 2.02 2.34 2.39"}}, "doubts": ["Some of these results are doubtful; see the notes after them."], "notes_on_the_results": {"doubts": ["In rev-vdW-DF2 1 of 3 starts of AlH(CH3)2* on the clean face didn't stay as they were. The lowest of those became Al(CH3)* + CH3* + H*, 0.41 eV below the given state, which may be short-lived.", "On PET-MAD 37 of 112 starts of AlH(CH3)2* on the clean face broke up, so it may split as it lands. Its state is only the lowest that stayed whole.", "In rev-vdW-DF2 3 of 5 starts of Al(CH3)2* on the clean face didn't stay as they were. The lowest of those became Al(CH3)* + CH3*, 0.47 eV below the given state, which may be short-lived."]}, "run_times": ["a search for a fragment's layers with the learned potential PET-MAD (128 atoms): 2,204 s on 16 vCPUs (AMD EPYC).", "anneals by molecular dynamics, and relaxations with a learned potential, and not DFT (88 atoms): 140 s on one shared H100.", "relaxations with a learned potential, and not DFT (88 atoms): 2 s on one shared H100.", "rev-vdW-DF2 relaxation of a slab in our DFT code, 4 runs (88 atoms): 90 to 140 s each on 16 vCPUs (AMD EPYC).", "rev-vdW-DF2 single point on a slab in our DFT code, with a search for lower electronic states, 4 runs (88 to 98 atoms): 19 to 1,190 s each on 16 vCPUs (AMD EPYC, Intel Xeon).", "a search for a fragment's poses with the learned potential PET-MAD (74 atoms): 850 s on 16 vCPUs (AMD EPYC).", "a search for a step's saddles with the learned potential PET-MAD, 2 runs (74 to 98 atoms): 932 to 1,260 s each on 16 vCPUs (AMD EPYC).", "a search for a fragment's poses among spectators with the learned potential PET-MAD (98 atoms): 839 s on 16 vCPUs (AMD EPYC).", "rev-vdW-DF2 search for a saddle and its ends in our DFT code, with the learned potential PET-MAD choosing the steps (98 atoms): 1,360 s on 16 vCPUs (AMD EPYC).", "r²SCAN+rVV10 single point on a slab in our DFT code, with a search for lower electronic states, 2 runs (88 to 98 atoms): 95 to 159 s each on 16 vCPUs (AMD EPYC, Intel Xeon).", "optB88-vdW single point on a slab in our DFT code, with a search for lower electronic states, 2 runs (88 to 98 atoms): 42 to 47 s each on 16 vCPUs (Intel Xeon).", "RPBE single point on a slab in our DFT code, with a search for lower electronic states, 2 runs (88 to 98 atoms): 20 to 21 s each on 16 vCPUs (AMD EPYC).", "rev-vdW-DF2 force constants of an adsorbate by finite differences in our DFT code, 2 runs (98 atoms): 292 to 372 s each on 16 vCPUs (AMD EPYC, Intel Xeon)."]}